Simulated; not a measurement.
{"formula": "Sr2NbN3", "space_group": "C2/c", "property": "point defect", "of": {"defect": "W on Nb's site"}, "method": {"name": "r²SCAN supercell at one k-point, searched from several starting structures in PBEsol, corrected for its size, and set against HSE06's band edges", "program": "VASP 6.6.1, with our DFT code for the band edges and the permittivity, and pydefect 0.10.1 for the correction"}, "notes": ["Charges from +1 to −1 were calculated, in a supercell of 72 atoms whose images lie 10.6 Å apart. There, at one mean-value k-point, away from Γ, VASP relaxed ten defect structures with PBEsol, and then, with r²SCAN, the best at each charge that the defect held. A relaxation stops, often at its first step in the second functional, once it is predicted to gain under 4 meV more in the first or 8 meV in the second, and that gain is counted. One that runs out of steps may have up to 50 meV left. The size correction (after Kumagai and Oba) uses a static permittivity of 13.2 to 16.3 by axis.", "Where W has a partly filled d or f shell, its levels are less sure, since r²SCAN misplaces such a shell.", "The remaining notes are on the crystal's structure and ground state.", "The gap in r²SCAN is typically 20 to 30% too narrow, by our tests."], "caution": "Some of these results are doubtful; see the notes after them.", "values": {"host_band_gap_eV": 3.36, "stable_charges": null, "transition_levels": [{"charges": "+1/0", "above_valence_band_eV": null, "below_conduction_band_eV": null}, {"charges": "0/-1", "above_valence_band_eV": null, "below_conduction_band_eV": null}], "growth_for_these_energies": {"favours_the_defect": "most", "chemical_potentials_from_elements_at_0_K_eV": {"W": -0.8, "Nb": -1.63}, "in_equilibrium_with": ["solid NbN from the Materials Project", "solid Sr₃WN₄ (structure by analogy)"]}, "unpaired_electrons": {"+1": 0, "0": 1, "-1": 0}}, "structure": {"cell": {"a": 6.022, "b": 11.237, "c": 12.567, "beta": 92.53}, "sites": [["Sr", "8f", 0.2301, 0.1157, 0.4227], ["Sr", "8f", 0.2414, 0.2017, 0.8578], ["Nb", "8f", 0.2333, 0.4987, 0.3368], ["N", "4e", 0, 0.5874, 0.25], ["N", "4e", 0, 0.998, 0.25], ["N", "8f", 0.1669, 0.338, 0.3749], ["N", "8f", 0.2097, 0.0929, 0.0406]], "relaxed_in": "r²SCAN", "starting_structure": "a calculated one from the Materials Project"}, "ground_state": {"method": "r²SCAN", "program": "our DFT code", "energy_above_hull_meV_per_atom": 0, "magnetic_order": "none"}, "notes_on_the_results": {"notes": ["Aligned by the mean electrostatic potential, HSE06's valence-band top lies 0.47 eV below r²SCAN's, and its conduction-band bottom 0.20 eV above r²SCAN's, whose gap is 2.68 eV with the supercell's settings. Unless it is said below, a deep level stays put while those edges move, so its depth changes by that edge's shift.", "The charges' crossing (+1/−1) lies 2.93 eV above the valence-band top.", "At a charge of +1, it has 4 N at 1.83 to 1.92 Å, where Nb had 4 N at 1.89 to 2.01 Å. At a charge of −1, it has 4 N at 1.85 to 1.97 Å, where Nb had 4 N at 1.89 to 2.01 Å. At a charge of 0 the defect has the localised electron. 38% of its orbital is on one W, with 29% in all on two Nb nearby. The W's 4 bonds to N, of 1.83 to 1.92 Å, lengthen by between 0.01 and 0.05 Å.", "The following capture's numbers are only for information, and aren't settled, since the energy of one of its two charges isn't. At a charge of 0 the defect can capture a hole from the valence-band top, which frees 2.66 eV. The atoms then move, by 1.7 amu^½ Å in mass-weighted distance, and give 0.41 eV to phonons, so the emission peaks at 2.25 eV. Of that relaxation, 0.18 eV is the correction for the cell's size, mostly for the ions' polarisation beyond it. The motion and its forces are only those within the cell. By the forces that set off that motion, the phonons' mean energy is 74 meV, and so the Huang–Rhys factor is 5.6. That makes the band 0.41 eV wide at half its height in the cold, and 0.44 eV at 300 K. The two states' parabolas cross 3.1 eV up, which is the classical barrier to capture without light. Any error in HSE06's gap passes into these energies.", "At a charge of 0 the electron is loosely trapped. In our tests such ones came out up to 1.1 eV deeper than in HSE06, so that charge's energy and levels aren't settled. That charge may be the lowest in mid-gap, so the energy there isn't settled.", "These numbers aren't settled, and are only for information. The charges that came out stable are +1, 0 and −1. With the Fermi level at the valence-band top, the formation energy came out at 0.49 eV at a charge of 0. A localised carrier's energy is from an orbital of the distorted cell without it, and moves with its band edge from r²SCAN to HSE06. Counted from the valence-band top, the runs put the level (+1/0) at 2.66 eV and the level (0/−1) at 3.20 eV. In mid-gap the formation energy came out at −0.49 eV.", "N₂ is taken as no richer than at 1000 K and 1 bar, and all else is at 0 K. With the Fermi level less than 2.17 eV above the valence-band top its energy is below zero, so it would form until it had pushed the Fermi level back.", "Only the nearest neighbours are listed, so longer bonds may be left out. HSE06 often makes so wide a gap too narrow, by a few tenths of an eV or, in the widest, by over 2 eV, so levels may lie further from one edge or both than is given, and one just inside the true gap may be missed. The edges' error also passes into the formation energies of charged states, and of those with a shallow or localised carrier.", "The remaining notes are on the crystal's structure and ground state.", "Learned potentials relaxed some other structures of this formula and put them higher, and DFT didn't calculate them, so one may still be lower."], "on_the_method": {"known_error": "Twenty donors' levels were 0.15 eV from measured ones on average, but the seven deeper than 0.1 eV were 0.4 off and the worst 1.4; formation energies were 0.5 eV off for Schottky and Frenkel pairs, nearly all in halides, and a like calculation of neutral oxygen vacancies was 0.8 eV off."}}, "run_times": {"this_property": ["Our DFT code, r²SCAN single point (24 atoms, 24 k-points): 12 s on 4 vCPUs (AMD EPYC).", "Our DFT code, HSE06 single point with band energies (24 atoms, 24 k-points, bands at 6 k-points): 3.8 min on 16 vCPUs (AMD EPYC).", "Our DFT code, r²SCAN single point with band energies (24 atoms, 50 k-points, bands at 4 k-points): 10 s on 16 vCPUs (AMD EPYC).", "Our DFT code, r²SCAN DFPT Γ-point phonons, permittivity and Born charges with their ground state (24 atoms, 40 k-points, further k-points of its own for the field's response): 2.0 min on 16 vCPUs (AMD EPYC).", "pydefect, finite-size charge corrections, 16 runs: 1 to 5 s each on 4 vCPUs (AMD EPYC), summing to 41 s.", "Its runs, timed or not, include those on the perfect crystal, and any on an element, but not those behind its hull of competing phases."]}}